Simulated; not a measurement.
{"formula": "Cs2LiLuBi2", "space_group": "Ibam", "property": "effective masses", "method": {"name": "r²SCAN+rVV10 without spin–orbit coupling or phonons, as the bare bands' conductivity masses, averaged over each edge's carriers at 300 K", "program": "The DFT code and BoltzTraP2 26.3.1", "known_error": "Without spin–orbit coupling, masses in compounds of Tl, Pb, Bi, Po or At can be far off, and in our tests on two lead chalcogenides were about four times the measured ones or more."}, "notes": ["A carrier's mass is the harmonic mean over directions.", "The distance to the next band is the least at one k-point, among the states within 0.1 eV of the edge.", "Spin–orbit coupling on its heavy atoms can change the masses markedly.", "Coordinates of k are in the reciprocal axes of the conventional cell.", "The remaining notes are on the crystal's structure and ground state.", "Without spin–orbit coupling, the gap in r²SCAN+rVV10 of a compound of Pb, Bi or Po can be far wider than the real one, as it is in PbTe and Bi₂Te₃.", "With spin–orbit coupling a gap in r²SCAN+rVV10 is usually too narrow, so it needn't be nearer the real one than the gap without."], "structure": {"cell": {"a": 7.35, "b": 17.489, "c": 7.389}, "sites": [["Cs", "8j", 0.2232, 0.1791, 0], ["Li", "4a", 0, 0, 0.25], ["Lu", "4b", 0.5, 0, 0.25], ["Bi", "8j", 0.2438, 0.4094, 0]], "relaxed_in": "r²SCAN+rVV10", "starting_structure": "a guess, made by putting other elements into another crystal's structure, and relaxing or resizing it with learned potentials"}, "values": {"electron_mass_mₑ": 0.59, "electron_masses_by_direction_mₑ": {"along c": 0.38, "along a": 0.63, "along b": 1.1}, "electron_density_of_states_mass_mₑ": 0.75, "effective_density_of_conduction_states_at_300_K_per_cm3": 1.6e+19, "conduction_bottom_at": "Γ", "distance_to_the_next_conduction_band_eV": 0.02, "hole_mass_mₑ": 0.88, "hole_masses_by_direction_mₑ": {"along a": 0.52, "along c": 0.7, "along b": 15}, "hole_density_of_states_mass_mₑ": 1.6, "effective_density_of_valence_states_at_300_K_per_cm3": 5.2e+19, "valence_top_at": "near k = (0.5, 0, 0)", "distance_to_the_next_valence_band_eV": 0.5}, "ground_state": {"method": "r²SCAN+rVV10", "program": "dft", "energy_above_hull_meV_per_atom": 0, "magnetic_order": "none"}, "run_times": {"this_property": ["r²SCAN+rVV10 single point with band energies, 6 runs (12 atoms, 3×3×3 k-mesh): from 10 s (bands at 26 k-points) to 72 s (bands at 320 k-points) on 16 vCPUs (Intel Xeon), summing to 3.5 min.", "r²SCAN+rVV10 single point with band energies (12 atoms, 3×3×3 k-mesh, bands at 1 k-point): 13 s on 4 vCPUs (Intel Xeon).", "BoltzTraP2, band interpolation and Boltzmann transport (12 atoms, 4 bands, 434 irreducible k-points): 9 s on 4 vCPUs (AMD EPYC).", "Together these used 57 vCPU-minutes."]}}